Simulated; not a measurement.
{"formula": "Ge5SbTe4", "space_group": "I4/mmm", "property": "phonon-limited electrical resistivity", "method": {"name": "An attempt at harmonic phonons and their coupling to the electrons by linear response in PBEsol, with spin–orbit coupling", "program": "dft", "known_error": "In our tests on 16 heavy metals it gave 0.6 to 1.3 times the measured resistivities, and typically 0.85 times."}, "notes": ["The second relaxation and the linear response have no dispersion forces.", "The second relaxation has no spin–orbit coupling.", "It's in PBEsol since we don't run r²SCAN's linear response with spin–orbit coupling."], "structure": {"cell": {"a": 4.144, "c": 29.729}, "sites": [["Ge", "2a", 0, 0, 0], ["Ge", "4e", 0, 0, 0.2014], ["Ge", "4e", 0, 0, 0.4028], ["Sb", "2b", 0, 0, 0.5], ["Te", "4e", 0, 0, 0.1002], ["Te", "4e", 0, 0, 0.2998]], "relaxed_in": "r²SCAN+rVV10", "starting_structure": "a guess, made by putting other elements into a known structure and scaling its cell"}, "values": {"resistivity_300K_microohm_cm": null}, "ground_state": {"method": "r²SCAN+rVV10", "program": "dft", "energy_above_hull_meV_per_atom": 100, "magnetic_order": "none"}, "notes_on_the_results": {"notes": ["No value is given. In PBEsol it has an imaginary harmonic phonon, of 9.1i meV at Γ. The crystal may distort, or be held by its atoms' own motion, or the functional may be wrong. In that phonon, Ge has 75% of the atoms' mean square displacement and Te 23%. That displacement is 100% along c. Of the mean square motion between Ge and its nearest neighbours (Sb and Te), 34% is along the bonds and the rest across them. For the linear response, the crystal was first relaxed again in PBEsol, where its volume is 1.5% smaller."]}, "run_times": {"this_property": ["PBEsol single point, 2 runs (10 atoms): 9 s (49 k-points) and 17 s (400 k-points) on 4 vCPUs (Intel Xeon).", "PBEsol relaxation (10 atoms, 243 k-points, 5 steps): 25 s on 4 vCPUs (Intel Xeon).", "PBEsol+SOC DFPT electron–phonon coupling with its ground state, Boltzmann resistivity and Eliashberg equations, stopped early after an imaginary phonon (10 atoms, 243 k-points, 9-point q-mesh): 27 min on 60 vCPUs (Intel Xeon).", "Together these used 27 vCPU-hours."]}}